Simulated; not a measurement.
{"formula": "YAu8In2", "space_group": "C2/m", "property": "orbital make-up of the electronic states", "method": {"name": "r²SCAN, with Löwdin's projections of the states", "program": "our DFT code", "known_error": "In our tests on 61 crystals, our DFT code and VASP agreed within 0.05 eV on a centre and 1 point on a share nine times in ten, but another choice of orbitals often changes a share by 10 to 60% of itself, and typically moves a centre by 0.1 eV, or by 0.3 for an early metal's d and 0.7 for a metal's p."}, "notes": ["Our DFT code projects the states on free atoms' orbitals, made orthogonal by Löwdin's method, and our own script averages over energy, so counts and shares are approximate.", "A shell's centre is the mean energy of the middle 80% of its filled states, over all its element's atoms, and its marks are the means around their 10% and 90% points. Its count includes its share of the bonds, so a formally empty shell has one too.", "Energies are from the Fermi level, and states are counted down to −12 eV, or −17 for Y 4d, In 5s and In 5p. A shell may have gaps between its marks, so its centre is a mean and needn't be a level. Weight in a distant band can pull a mark far out, and the centre too.", "Densities of states are of both spins, and are converged to about 5%, except beside narrow peaks and in dips. Those at the Fermi level are averaged over about 0.1 eV, so beside a steep edge they take in its tail.", "The rest of the states lies in shells that aren't named, such as most elements' outer s, or in no orbital, as between the atoms. Most metals' empty p shells aren't projected on, so their neighbours' counts and shares take in part of that weight.", "The d shell of Y is wide enough to take in part of the neighbours' states, so its weight in the filled states and at the Fermi level can be too high.", "These states are calculated without spin–orbit coupling, which would split Au 5d and In 5p."], "structure": {"cell": {"a": 13.606, "b": 4.721, "c": 8.068, "beta": 123.94}, "sites": [["Y", "2a", 0, 0, 0], ["Au", "4i", 0.0754, 0, 0.7174], ["Au", "4i", 0.1813, 0, 0.4708], ["Au", "4i", 0.3288, 0, 0.9324], ["Au", "4i", 0.4503, 0, 0.7137], ["In", "4i", 0.3105, 0, 0.2794]], "relaxed_in": "r²SCAN", "starting_structure": "a calculated one from the Alexandria database"}, "values": {"filled_shells": {"Y 4d": {"electrons_per_atom": 2.1, "centre_eV": -3.19, "lower_mark_eV": -6.5, "upper_mark_eV": -0.4}, "Au 5d": {"electrons_per_atom": 9.7, "centre_eV": -4.65, "lower_mark_eV": -6.3, "upper_mark_eV": -3.0}, "In 5s": {"electrons_per_atom": 1.4, "centre_eV": -5.89, "lower_mark_eV": -8.8, "upper_mark_eV": -1.0}, "In 5p": {"electrons_per_atom": 2.4, "centre_eV": -3.87, "lower_mark_eV": -7.2, "upper_mark_eV": -0.5}}, "states_at_the_fermi_level_per_eV_per_atom": 0.3, "mean_states_per_eV_per_atom_in_ranges_from_the_fermi_level": {"−1.5 to 0 eV": 0.34, "−0.3 to 0 eV": 0.32, "0 to 0.3 eV": 0.32, "0 to 1.5 eV": 0.3}, "shares_at_the_fermi_level_percent": {"In 5p": 26, "Au 5d": 18, "Y 4d": 17, "In 5s": 7, "the rest": 33}, "states_at_the_fermi_level_per_eV_per_atom_of_its_element": {"Y 4d": 0.55, "Au 5d": 0.075, "In 5s": 0.11, "In 5p": 0.43}}, "ground_state": {"method": "r²SCAN", "program": "our DFT code", "energy_above_hull_meV_per_atom": 39, "magnetic_order": "none"}, "notes_on_the_results": {"notes": ["Within 1.5 eV of the Fermi level the density of states, per eV and atom and averaged over about 0.1 eV, is highest (0.38) at the upper end of that range. Within 1.5 eV of the Fermi level it is lowest (0.28) at +1.15 eV."]}, "run_times": {"this_property": ["Our DFT code, r²SCAN single point with density of states (11 atoms, 9×9×9 k-mesh, 16×16×16 k-mesh for the density of states): 3.0 min on 16 vCPUs (Intel Xeon)."]}}